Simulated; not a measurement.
{"fragment": "CHCCHCHC", "formula": "C5H3", "face": "Pt(111)", "about": "Part of a network of reactions for the thermal atomic layer deposition of Pt on itself. The slab was cut from the crystal at rev-vdW-DF2's lattice (a = 3.954 Å), and is 6.8 Å thick, with its lowest 50% of atoms held. In rev-vdW-DF2's tests of this slab with Cl, CO and an adatom, a finer k-mesh than the energies' moved an energy of adsorption by up to 0.02 eV (1.5%), a wider cell (where the site was the same) by 0.03 eV (1.7%), and more held layers by 0.04 eV (2.7%), where the percentages are of those energies' mean size.", "method": "Plane-wave PAW DFT. rev-vdW-DF2 made the structures and vibrations, from starts that learned potentials proposed, and r²SCAN+rVV10, optB88-vdW and RPBE are single points on those structures. optB88-vdW is close kin to rev-vdW-DF2, so their agreement shows little, and RPBE has no dispersion, so it binds large fragments too weakly. A star marks what is adsorbed. Each fragment is alone in its cell on a clean face, where a film that grows is crowded and rough. Energies are electronic, with no zero-point energy unless they say so. The slab is Pt76, with its lowest 38 atoms held, in a cell of 1.29 nm² by 25 Å, with a dipole correction. Its k-mesh is 2×2 shifted for structures and 3×3 shifted for energies, which are extrapolated from a Gaussian smearing of 0.2 eV. Each energy had a search for lower electronic states. rev-vdW-DF2's also tested for a magnet, and the other methods have spin only where it found one. Free molecules and solids were relaxed in rev-vdW-DF2 too, in cells and meshes of their own, and each method has one cutoff for them and the slab. Atoms count as bonded within 1.22 times the sum of their covalent radii plus 0.1 Å, and hollows of different stacking aren't told apart. Wavenumbers are with the slab held still, so by the reduced mass the stretch of a bond to one of its atoms is too low, by up to about half where that atom is much the lighter.", "search": "The learned potential PET-MAD relaxed 112 starts, which were made by docking it at random sites. It then tried 96 changes to the lowest. Another learned potential relaxed 144 more starts. DFT relaxed 5 of the proposed structures.", "known_errors": ["Against 9 binding energies of H, O and small molecules on Ru, Rh and Ir, derived from measurements, the mean absolute error was 0.33 eV (29% of the mean size) in rev-vdW-DF2, 0.49 (43%) in r²SCAN+rVV10, 0.33 (29%) in optB88-vdW and 0.29 (25%) in RPBE. In rev-vdW-DF2, all of them were too strong. RPBE's error is mostly that of NH₃ and two alkanes, which it binds too weakly or not at all. In rev-vdW-DF2, 7 differences between them of over 0.2 eV (0.61 on average) were 25% off, and 100% had the right sign. So rev-vdW-DF2 missed our pass mark (0.2 eV and 25%, with differences under 50% off and 85% right in sign). Trends between faces are barely tested. No measured case had a halogen, a precursor or a large ligand, or was on Mo or a compound.", "A random 75 early fragments were searched again, about three times as hard and from another seed. In rev-vdW-DF2 that found a state over 0.1 eV lower (3% of a mean formation energy) in 6 of them, by at most 0.8 eV. The larger ones among them had had about 50 to 65 starts on PET-MAD, where later ones have 112."], "first_starts_that_became_something_else_on_PET-MAD": {"cyclo[CCHCCHCH]*": 4, "cyclo[C(CH)CCHCH]*": 1, "CCHCHCHC*": 1}, "formation_energy_eV": {"reaction": "5 CH4(g) → CHCCHCHC* + 8.5 H2(g)", "rev-vdW-DF2": 5.33, "r²SCAN+rVV10": 5.79, "optB88-vdW": 5.45, "RPBE": 7.04, "range": "1.71 eV, 29% of their mean size (0.46 eV without RPBE)", "signs": "agree"}, "in_rev-vdW-DF2": {"bonded": "C to 3 Pt; C to 1 Pt; C to 2 Pt", "bonds_to_the_slab_Å": {"C1–Pt(s)": [2.0, 2.0, 2.07], "C6–Pt(s)": [2.01], "C7–Pt(s)": [2.11, 2.11]}, "own_bonds_Å": {"C1–C2": 1.43, "C2–H3": 1.09, "C2–C4": 1.38, "C4–H5": 1.09, "C4–C6": 1.41, "C6–C7": 1.39, "C7–H8": 1.1}, "bader_charge_e": -0.19, "bader_charges_e": {"C1": -0.23, "C2": 0.01, "H3": 0.08, "C4": 0.03, "H5": 0.06, "C6": -0.1, "C7": -0.13, "H8": 0.09}, "work_function_eV": {"clean": 5.95, "with_it": 5.15}, "d_band_centre_of_the_bonded_atoms_when_clean_eV": -2.18, "largest_move_of_a_slab_atom_Å": 0.17, "wavenumbers_cm-1": "105 210 266 321 385 429 459 499 556 592 735 736 782 880 987 1049 1097 1112 1292 1390 1426 3021 3071 3091", "poses_and_their_eV_above_it_on_the_structures_mesh": [["C to 3 Pt; C to 1 Pt; C to 2 Pt", 0.0], ["C to 3 Pt; C to 1 Pt; C to 2 Pt", 0.08], ["C to 3 Pt; C to 2 Pt (×2)", 0.1], ["C to 3 Pt; C to 2 Pt (×2)", 0.2], ["C to 3 Pt; C to 1 Pt (×2)", 0.21]], "structure_Å": "C1 0.00 0.00 1.22; C2 -0.12 -0.27 2.62; H3 0.20 0.47 3.36; C4 -0.65 -1.51 2.95; H5 -0.79 -1.83 3.99; C6 -1.00 -2.34 1.86; C7 -1.55 -3.61 1.68; H8 -1.84 -4.28 2.50; Pt(s) -0.67 -1.56 0.04; Pt(s) -1.03 1.32 0.13; Pt(s) 1.67 0.15 0.13; Pt(s) -2.94 -3.28 0.13; Pt(s) -0.36 -4.39 0.13"}, "run_times": ["a search for a fragment's poses with the learned potential PET-MAD (84 atoms): 582 s on 16 vCPUs (AMD EPYC).", "relaxations with a learned potential, and not DFT (84 atoms): 12 s on one shared H100.", "rev-vdW-DF2 relaxation of a slab, 6 runs (76 to 84 atoms): 85 to 233 s each on 16 vCPUs (AMD EPYC, Intel Xeon).", "rev-vdW-DF2 single point on a slab, with a search for lower electronic states, 4 runs (76 to 84 atoms): 26 to 613 s each on 16 vCPUs (AMD EPYC).", "r²SCAN+rVV10 single point on a slab, with a search for lower electronic states, 2 runs (76 to 84 atoms): 201 to 220 s each on 16 vCPUs (AMD EPYC).", "optB88-vdW single point on a slab, with a search for lower electronic states, 2 runs (76 to 84 atoms): 106 to 139 s each on 16 vCPUs (AMD EPYC, Intel Xeon).", "RPBE single point on a slab, with a search for lower electronic states, 2 runs (76 to 84 atoms): 74 to 88 s each on 16 vCPUs (AMD EPYC, Intel Xeon).", "rev-vdW-DF2 force constants of an adsorbate by finite differences in the DFT code, 2 runs (84 atoms): 487 to 1,893 s each on 16 vCPUs (AMD EPYC, Intel Xeon)."]}